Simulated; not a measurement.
{"formula": "Sc3NiCu2Al3", "space_group": "P-62m", "property": "plasma frequency and Fermi velocity", "method": {"name": "r²SCAN", "program": "The DFT code and BoltzTraP2 26.3.1", "known_error": "In our tests on 28 metals, its plasma frequencies missed the measured ones by 13% in the median and were mostly too high, most of all in the magnets Fe and FeSn, at 1.7 and 2.6 times the measured."}, "notes": ["BoltzTraP2 interpolated the bands from 140 irreducible k-points. The sums over the Fermi surface are at 300 K, without spin–orbit coupling. The plasma frequency is Drude's, unscreened. All electrons are taken to have one mean free path λ, which isn't calculated. Correlations that make electrons heavier are left out."], "structure": {"cell": {"a": 6.943, "c": 3.498}, "sites": [["Sc", "3f", 0.4089, 0, 0], ["Ni", "1a", 0, 0, 0], ["Cu", "2d", "1/3", "2/3", 0.5], ["Al", "3g", 0.7531, 0, 0.5]], "relaxed_in": "r²SCAN", "starting_structure": "a calculated one from the Open Quantum Materials Database"}, "values": {"plasma_frequency_eV": 3.93, "rms_fermi_velocity_1e5_m_per_s": 4.3, "resistivity_times_mean_free_path_1e-16_ohm_m2": 14.5, "lowest_plasma_frequency_eV": 2.98, "highest_plasma_frequency_eV": 5.34, "resistivity_times_mean_free_path_along_best_axis_1e-16_ohm_m2": 7.72, "resistivity_times_mean_free_path_along_worst_axis_1e-16_ohm_m2": 25.8}, "ground_state": {"method": "r²SCAN", "program": "dft", "energy_above_hull_meV_per_atom": 0, "magnetic_order": "none"}, "notes_on_the_results": {"notes": ["The plasma frequency is 2.98 eV in the ab plane and 5.34 along c, with a root mean square of 3.93. On their own k-mesh, these sums have 0.52 states per eV and atom at the Fermi level.", "The resistivity times λ is 25.8 × 10⁻¹⁶ Ω m² in the ab plane and 7.72 along c, with a harmonic mean of 14.5."]}, "run_times": {"this_property": ["r²SCAN single point with band energies, 2 runs (9 atoms, 396 k-points): 22 s (bands at 56 k-points) and 42 s (bands at 140 k-points) on 4 vCPUs (AMD EPYC).", "r²SCAN single point with band energies (9 atoms, 396 k-points, bands at 320 k-points): 18 s on 16 vCPUs (AMD EPYC).", "BoltzTraP2, band interpolation and Boltzmann transport, 2 runs (9 atoms, 6 bands): 4 s (56 irreducible k-points) and 5 s (140 irreducible k-points) on 4 vCPUs (Intel Xeon).", "Together these used 9.7 vCPU-minutes."]}}